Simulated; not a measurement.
{"material": "amorphous Y₀.₉La₀.₁O₁.₅ on 4H-SiC", "family": "amorphous insulators on GaN and silicon carbide", "design": {"channel": "4H-SiC", "host": "Y", "guest": "La", "share": 0.1, "nitrogen": 0}, "what": "one cell of amorphous Y₀.₉La₀.₁O₁.₅", "formula": "La4Y36O60", "method": "Quenched from the melt with the learned potential PET-MAD, which also gave the vibrations, and relaxed with its cell in r²SCAN (our DFT code). The gap with vibrations is from one snapshot, so its difference from the gap at rest is noisy. A gap is at Γ. It passes over one filled level for every 20 anions, and up to as many empty ones that are spread over fewer than ten atoms. The optical permittivity is from r²SCAN in VASP.", "check_against_measurements": {"summary": "Barriers for holes were compared with 18 photoemission values from three groups, mostly of simple oxides on GaN. A change of insulator within one group's values was 0.63 eV off, against 1.03 eV for predicting no change, but among the metal oxides alone it was hardly better than predicting no change. Barriers for electrons failed the same check (1.6 eV off, no better than no change), and oxynitrides, the interface's own dipole and the other properties are unchecked.", "properties": {"barrier for holes": {"bar": "missed, with an error in a change of 0.63 eV, where 0.5 was allowed and predicting no change gives 1.03", "least_change_taken_as_resolved": "0.65 eV"}}, "failed": {"barrier for electrons": "an error in a change of 1.63 eV, against a bar of 0.50 and 1.60 for predicting no change"}}, "known_limit": "Against 12 measured cases on GaN and SiC, ten of this method's conduction edges were within about 0.8 eV, as often high as low. MgO's was about 3 eV too low, and that of an oxide of Al and Ti 1.5 eV too high. So a change in the barrier for electrons between insulators was no better than predicting none.", "caveats": ["By our own rule, a cell is partly crystallised if its cations' strongest Bragg peak is over half a perfect crystal's. Glassy ones have 0.15 to 0.4 of it, and some lie between.", "The hybrid's gaps of these glasses can miss those of real films by about 2 eV either way. Silica's is 9.9 eV against a measured 8.9 (Afanas'ev and Stesmans, 2000), and MgO's barriers on GaN are 2.3 eV for holes and 0.1 for electrons, against a measured 1.2 and 2.8 (Supardan and colleagues, 2019)."], "quench_ps": 13.8, "partly_crystallised": false, "density_g_cm3": 4.997, "optical_permittivity_zz": 3.781, "gap_ev": {"r2scan": 3.96, "hse06": 4.944, "dielectric_dependent_pbe0": 5.808, "dielectric_dependent_pbe0_with_vibrations": 5.568}, "cations": {"La": {"anions_around": 6.75, "median_bond_angstrom": 2.439}, "Y": {"anions_around": 6.0, "median_bond_angstrom": 2.281}}, "largest_force_left_ev_angstrom": 0.041, "structure_from_learned_potential": {"lattice_angstrom": [[11.627, 0.0, 0.0], [0.0, 11.627, 0.0], [0.0, 0.0, 11.627]], "sites_fractional": [["La", 0.3092, 0.311, 0.6605], ["O", 0.8574, 0.4323, 0.7145], ["O", 0.3043, 0.6973, 0.8723], ["Y", 0.4052, 0.578, 0.9874], ["Y", 0.1363, 0.4608, 0.2015], ["Y", 0.3499, 0.5652, 0.4779], ["Y", 0.0764, 0.6407, 0.4614], ["Y", 0.946, 0.9806, 0.9872], ["O", 0.0418, 0.3134, 0.3101], ["O", 0.3521, 0.7083, 0.1185], ["O", 0.8098, 0.0918, 0.0684], ["Y", 0.4859, 0.0524, 0.6574], ["O", 0.1775, 0.5057, 0.5716], ["Y", 0.2468, 0.8676, 0.5828], ["O", 0.93, 0.9526, 0.6772], ["Y", 0.7447, 0.9653, 0.7125], ["Y", 0.2379, 0.0471, 0.1523], ["O", 0.7601, 0.9096, 0.5155], ["Y", 0.6443, 0.1149, 0.1951], ["Y", 0.5638, 0.6058, 0.2807], ["O", 0.851, 0.7191, 0.6437], ["O", 0.5831, 0.8731, 0.6658], ["Y", 0.7186, 0.1736, 0.9341], ["O", 0.541, 0.7398, 0.9331], ["Y", 0.7188, 0.7642, 0.0037], ["Y", 0.2876, 0.7756, 0.2892], ["O", 0.9412, 0.7387, 0.3542], ["O", 0.9588, 0.015, 0.4062], ["Y", 0.8336, 0.3763, 0.3668], ["Y", 0.9318, 0.8522, 0.5193], ["La", 0.1624, 0.7382, 0.0147], ["O", 0.5059, 0.2184, 0.2913], ["Y", 0.775, 0.0802, 0.4403], ["O", 0.6695, 0.1167, 0.5918], ["Y", 0.011, 0.8984, 0.2597], ["Y", 0.438, 0.3491, 0.168], ["O", 0.701, 0.3892, 0.5208], ["Y", 0.8923, 0.6463, 0.1907], ["O", 0.4289, 0.1925, 0.5388], ["O", 0.0832, 0.8807, 0.899], ["Y", 0.0207, 0.3963, 0.6122], ["O", 0.5849, 0.2577, 0.058], ["O", 0.152, 0.828, 0.4174], ["O", 0.5793, 0.1131, 0.8156], ["O", 0.1046, 0.3984, 0.786], ["Y", 0.9715, 0.7807, 0.7752], ["Y", 0.4508, 0.7749, 0.7668], ["O", 0.3231, 0.2131, 0.0763], ["O", 0.8796, 0.4541, 0.2015], ["O", 0.6663, 0.4371, 0.2884], ["O", 0.29, 0.4513, 0.0878], ["O", 0.6635, 0.6606, 0.4432], ["Y", 0.7094, 0.4322, 0.0995], ["O", 0.383, 0.9414, 0.238], ["O", 0.1567, 0.0113, 0.6604], ["Y", 0.4151, 0.0732, 0.3779], ["Y", 0.4737, 0.8585, 0.0912], ["O", 0.2064, 0.5921, 0.3392], ["O", 0.3209, 0.1841, 0.8241], ["O", 0.3337, 0.976, 0.9958], ["O", 0.7935, 0.5951, 0.0226], ["O", 0.0578, 0.6088, 0.1282], ["O", 0.1663, 0.8644, 0.1705], ["O", 0.1284, 0.2429, 0.5854], ["O", 0.4323, 0.46, 0.3321], ["O", 0.3285, 0.4571, 0.8423], ["Y", 0.2185, 0.0101, 0.8411], ["O", 0.4398, 0.7112, 0.3841], ["Y", 0.4509, 0.125, 0.9599], ["La", 0.9444, 0.2362, 0.1362], ["O", 0.0697, 0.3632, 0.0433], ["Y", 0.0095, 0.1204, 0.7058], ["O", 0.4351, 0.4326, 0.5729], ["Y", 0.5346, 0.3423, 0.441], ["O", 0.8268, 0.1414, 0.7825], ["O", 0.0428, 0.0584, 0.1465], ["O", 0.5358, 0.5038, 0.0984], ["Y", 0.2244, 0.3271, 0.9411], ["O", 0.8164, 0.3274, 0.9831], ["O", 0.2355, 0.1142, 0.3314], ["Y", 0.7568, 0.2735, 0.6582], ["O", 0.816, 0.8737, 0.8758], ["O", 0.9047, 0.8276, 0.1113], ["O", 0.3402, 0.6936, 0.6306], ["O", 0.617, 0.0072, 0.3504], ["Y", 0.5862, 0.8388, 0.4669], ["O", 0.056, 0.6339, 0.8591], ["O", 0.4154, 0.9389, 0.5066], ["La", 0.9482, 0.4673, 0.9061], ["O", 0.9289, 0.5101, 0.4797], ["O", 0.0924, 0.7439, 0.6287], ["Y", 0.0833, 0.1675, 0.4183], ["O", 0.79, 0.2044, 0.291], ["O", 0.6265, 0.7537, 0.1696], ["O", 0.5777, 0.0115, 0.0507], ["Y", 0.7714, 0.5732, 0.568], ["O", 0.0645, 0.119, 0.8859], ["O", 0.8988, 0.2335, 0.543], ["Y", 0.21, 0.5878, 0.7484], ["O", 0.3616, 0.9308, 0.7435]]}, "structure_after_r2scan": {"lattice_angstrom": [[11.746, -0.531, -0.072], [-0.531, 11.444, -0.035], [-0.072, -0.035, 11.684]], "sites_fractional": [["La", 0.3071, 0.3012, 0.6619], ["O", 0.8522, 0.4294, 0.7202], ["O", 0.3042, 0.6912, 0.8737], ["Y", 0.4048, 0.5757, 0.9872], ["Y", 0.1511, 0.4645, 0.1964], ["Y", 0.342, 0.5686, 0.4757], ["Y", 0.0758, 0.6425, 0.4566], ["Y", 0.9535, 0.9824, 0.9879], ["O", 0.0654, 0.3162, 0.3039], ["O", 0.3485, 0.7082, 0.1151], ["O", 0.8185, 0.079, 0.0716], ["Y", 0.4992, 0.0556, 0.6579], ["O", 0.1649, 0.5115, 0.5669], ["Y", 0.2449, 0.8725, 0.5849], ["O", 0.9407, 0.9519, 0.6728], ["Y", 0.7574, 0.9396, 0.7072], ["Y", 0.2477, 0.0482, 0.1493], ["O", 0.7623, 0.9021, 0.5093], ["Y", 0.6333, 0.1149, 0.2021], ["Y", 0.5619, 0.6118, 0.2799], ["O", 0.8285, 0.7303, 0.654], ["O", 0.5809, 0.8691, 0.6673], ["Y", 0.7235, 0.1556, 0.9388], ["O", 0.5408, 0.7405, 0.9315], ["Y", 0.7207, 0.7608, 0.0115], ["Y", 0.293, 0.78, 0.286], ["O", 0.9465, 0.7358, 0.3497], ["O", 0.9629, 0.0165, 0.4033], ["Y", 0.8128, 0.3807, 0.3739], ["Y", 0.9298, 0.8498, 0.5144], ["La", 0.169, 0.7443, 0.0069], ["O", 0.5057, 0.2209, 0.2961], ["Y", 0.7817, 0.0804, 0.4443], ["O", 0.6765, 0.0935, 0.5975], ["Y", 0.0188, 0.9019, 0.2576], ["Y", 0.4373, 0.3487, 0.1713], ["O", 0.6899, 0.3794, 0.5317], ["Y", 0.908, 0.6386, 0.1824], ["O", 0.4368, 0.1939, 0.5443], ["O", 0.0828, 0.8835, 0.8973], ["Y", 0.0071, 0.3939, 0.6087], ["O", 0.5829, 0.2591, 0.0694], ["O", 0.1664, 0.8299, 0.4148], ["O", 0.5842, 0.1691, 0.8052], ["O", 0.0926, 0.386, 0.7827], ["Y", 0.9711, 0.7765, 0.7728], ["Y", 0.4452, 0.7762, 0.7673], ["O", 0.3268, 0.2127, 0.0695], ["O", 0.8747, 0.4466, 0.209], ["O", 0.6574, 0.4421, 0.2932], ["O", 0.2943, 0.4429, 0.0852], ["O", 0.6502, 0.6519, 0.4541], ["Y", 0.7047, 0.4265, 0.1034], ["O", 0.3962, 0.952, 0.2284], ["O", 0.169, 0.0244, 0.6596], ["Y", 0.4177, 0.0704, 0.383], ["Y", 0.4757, 0.8627, 0.0794], ["O", 0.2056, 0.5972, 0.3363], ["O", 0.3246, 0.1902, 0.8271], ["O", 0.3362, 0.976, 0.9923], ["O", 0.7907, 0.5932, 0.0308], ["O", 0.0644, 0.6018, 0.1135], ["O", 0.1698, 0.863, 0.1715], ["O", 0.1212, 0.2471, 0.579], ["O", 0.422, 0.4618, 0.3305], ["O", 0.3203, 0.4519, 0.8393], ["Y", 0.2245, 0.0133, 0.8382], ["O", 0.4411, 0.715, 0.3792], ["Y", 0.456, 0.1425, 0.9544], ["La", 0.9412, 0.2366, 0.1482], ["O", 0.0672, 0.3598, 0.0416], ["Y", 0.0168, 0.126, 0.7088], ["O", 0.4228, 0.4399, 0.5726], ["Y", 0.5241, 0.353, 0.4451], ["O", 0.832, 0.1281, 0.7886], ["O", 0.0538, 0.0622, 0.1464], ["O", 0.5373, 0.5066, 0.0987], ["Y", 0.2132, 0.3124, 0.9402], ["O", 0.8121, 0.3206, 0.9932], ["O", 0.2438, 0.1084, 0.3323], ["Y", 0.7427, 0.2612, 0.6736], ["O", 0.8213, 0.8663, 0.8779], ["O", 0.9101, 0.825, 0.1112], ["O", 0.3289, 0.6973, 0.6294], ["O", 0.6133, 0.0095, 0.3581], ["Y", 0.5803, 0.838, 0.4713], ["O", 0.0574, 0.631, 0.8478], ["O", 0.4171, 0.9362, 0.5107], ["La", 0.9492, 0.4575, 0.9076], ["O", 0.9161, 0.5153, 0.4869], ["O", 0.0738, 0.7528, 0.6166], ["Y", 0.0975, 0.1702, 0.4099], ["O", 0.7839, 0.205, 0.293], ["O", 0.6181, 0.768, 0.167], ["O", 0.5829, 0.0245, 0.0308], ["Y", 0.7607, 0.5698, 0.576], ["O", 0.0839, 0.1283, 0.8859], ["O", 0.8847, 0.2368, 0.5458], ["Y", 0.2071, 0.5741, 0.7498], ["O", 0.3674, 0.9356, 0.7477]]}, "run_times": ["r²SCAN and HSE06 on the channel's crystal in our DFT code (8 atoms): 8 s on 16 vCPUs (Intel Xeon).", "melt, quench and vibrations of the glass with PET-MAD, 6 runs (100 atoms): 885 to 1,551 s each on 4 vCPUs (AMD EPYC, Intel Xeon).", "r²SCAN relaxation of the glass in our DFT code, 6 runs (100 atoms): 104 to 495 s each on 16 vCPUs (AMD EPYC, Intel Xeon).", "levels of the glass in our DFT code, once with HSE06 and twice with dielectric-dependent PBE0, 6 runs (100 atoms): 211 to 516 s each on 16 vCPUs (AMD EPYC, Intel Xeon).", "melt and quench of the insulator on the channel with PET-MAD, 10 runs (270 atoms): 835 to 1,070 s each on 16 vCPUs (AMD EPYC, Intel Xeon).", "r²SCAN relaxation of the stack in our DFT code, 10 runs (366 atoms): 202 to 827 s each on 16 vCPUs (Intel Xeon)."]}